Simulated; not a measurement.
{"what": "Modifying a surface, as before an etch: added HF, on AlN(10-10), with one NH₂ on each top Al and one H on each top N", "coverage": "6 HF molecules in the cell, which is 6.5 per nm², or 1 for each (1×1) cell of the unreconstructed face", "series": "The coverage changes, through 1, 2, 4, 6 and 8 in the cell.", "method": "Plane-wave PAW DFT in our DFT code, with a smooth cutoff centred on 570 eV, a Γ-centred 2×2 mesh, a dipole correction, and Gaussian smearing of 0.02 eV, extrapolated to zero. Slabs and gases were relaxed in r²SCAN+rVV10. RPBE, rev-vdW-DF2 and HSE06 are single points on the r²SCAN+rVV10 structures and lattice, and of those only rev-vdW-DF2 has dispersion. The cell keeps the untreated lattice, so a modified layer can be strained. Energies have no zero-point, thermal or spin–orbit terms, and none is a barrier. Each slab's energy had a search for lower electronic states, spin-polarised ones included (a lighter one in HSE06). Each gas is the lowest of a few shapes, in each functional's own lowest spin, which needn't be the measured ground state.", "starting_surface": "Al₄₈H₃₆N₆₀, over 92.6 Å². The slab was cut from the bulk crystal, with 4 bilayers and the same ending on its back. That and the lowest 2 bilayers are held. The best arrangements from annealing with the learned potential PET-MAD-S were at most 0.01 eV lower in DFT.", "search": "Basin hopping with short anneals, on the learned potentials PET-MAD-XS and PET-MAD-S (1.6), which have no spin, tried 18,272 structures, with the added atoms on the surface, in its bonds and beneath it. The lowest structures on like materials, at a neighbouring coverage (after a further search) and with other added elements were also tried here, first on a learned potential. The structure shown was missed by this coverage's own search, and found by a further search from a neighbouring coverage's lowest. The surface's own atoms could move, but none was added or lost. A structure didn't count if a molecule had come off (but for a hydride that hydrogen bonds hold), if two like added atoms had bonded, if one lay among the held atoms, or if it stood over 6 Å above the starting top. DFT calculated 20 of them and relaxed 10, with PET-MAD-S choosing the optimiser's steps. The lowest in this cell needn't be the real surface's form, nor one that it can reach.", "known_errors": "This surface's values haven't been checked against measurements. On elemental metals, r²SCAN+rVV10 overbound 14 measured adatoms by a mean 12% of their bonds (0.41 eV), and RPBE erred by 5%. Against nine measured enthalpies of reactions among main-group gases, the bare electronic energies were off by a mean 2% (0.16 eV) in r²SCAN+rVV10, 8% in RPBE, 5% in rev-vdW-DF2 and 2% in HSE06. Against four of tungsten's fluorides, which also lack spin–orbit coupling, r²SCAN+rVV10 overbound by a mean 7% (0.9 eV). Removal energies haven't been checked against measurements, and aren't etch rates. They can jump by several eV between coverages, with how well the hole heals. Of about 1,600 whose remaining atoms another calculation also reached, a fifth were over 10% lower with the rest in its lowest known form. RPBE's removal energies can be far below the others'. In one test each on Si, TiN and HfO₂, relaxing the slabs in RPBE at its own volume raised them by 1, 5 and 19% (up to 0.65 eV), which closed under a fifth of that difference. A second search, twice as hard and from another seed, ended over 0.05 eV a cell above or below the first in 3 of 78 plain overlayers, and in 33 of 76 rebuilt layers. Those 33 differed by a median 3% of the mean reaction energy (0.04 eV), and four by over 10%. On the same structures and one k-point, VASP differed from our DFT code by a mean 0.7% in both 173 reaction energies (0.01 eV) and 100 removal energies (0.03 eV).", "lowest_structure_in_r²SCAN+rVV10": "The added atoms lie on the surface, and break none of its back bonds. Still whole: 0 of the 6 HF. Formed, and still on the surface: 6 NH₃ (1 bonded to an atom of the surface).", "reaction_energies_eV (negative is downhill)": [{"reaction": "HF(g) → HF(surface, split or whole)", "mean_from_the_starting_surface": {"r²SCAN+rVV10": -1.81, "RPBE": -1.38, "rev-vdW-DF2": -1.66, "HSE06": -1.56}, "methods_on_its_sign": "they agree", "mean_from_4_to_6_in_the_cell": {"r²SCAN+rVV10": -1.75, "RPBE": -1.13, "rev-vdW-DF2": -1.56, "HSE06": -1.44}}], "taking_off_an_atom": {"about": "The energy to take one atom of the surface into the gas, alone or with ligands from within 5 Å. PET-MAD-S ranked up to 12 unlike atoms that have enough within that reach, mostly with only their own and the nearest others, and DFT relaxed what the easiest of those left behind. That had no further search, so each value is an upper bound on its reaction's energy in this cell. A lone atom was taken from a modified site. Bonds and moves are net changes, since a like atom can drop into the hole. Only these products were tried.", "from_this_surface": [{"leaves_as": "AlF₃(g)", "its_unpaired_electrons_in_r²SCAN+rVV10": 0, "energy_eV": {"r²SCAN+rVV10": 4.79, "RPBE": 3.13, "rev-vdW-DF2": 4.22, "HSE06": 4.04}, "methods_on_the_sign": "they agree", "bonds_cut": {"Al–N": 4, "Al–F": 4}, "net_bonds_gained_by_the_rest": {"Al–N": 2}, "its_ligands": "It had none of its 3 ligands, and took 3 from other atoms.", "atoms_tried": 7, "largest_move_of_the_rest_Å": 3.95}, {"leaves_as": "NH₃(g)", "its_unpaired_electrons_in_r²SCAN+rVV10": 0, "energy_eV": {"r²SCAN+rVV10": 0.49, "RPBE": -0.15, "rev-vdW-DF2": 0.38, "HSE06": 0.15}, "methods_on_the_sign": "they disagree, though the two with dispersion agree", "its_ligands": "It had 3 of its 3 ligands already.", "atoms_tried": 6, "largest_move_of_the_rest_Å": 0.25}]}, "the_modified_layer": {"about": "All in r²SCAN+rVV10, as means over each group. For the surface's own atoms, two numbers are the values before and after the modification. Bonds are judged by distance. A back bond joins two of the starting surface's atoms, other than H and terminal groups, and counts as broken once it's 25% longer or another atom has gone into it. ICOHP (more negative for a stronger covalent bond, and not a bond energy) and the bond order ICOBI come from our DFT code's own, still provisional projection, and compare only between bonds of the same elements. Bader's charges are left out where their basins are in doubt. Löwdin's depend on the projection, and show only trends.", "added_atoms": [{"atoms": "5 F, bonded to 1 Al", "height_over_those_Å": 1.53, "Bader_charge_e": -0.89, "Löwdin_charge_e": -0.55, "F–Al": {"length_Å": 1.709, "range_Å": [1.69, 1.75], "ICOHP_eV": -7.08, "ICOBI": 0.55}}, {"atoms": "1 F, bonded to 2 Al", "height_over_those_Å": 1.2, "Bader_charge_e": -0.91, "Löwdin_charge_e": -0.51, "F–Al": {"length_Å": 1.918, "ICOHP_eV": -4.27, "ICOBI": 0.31}}, {"atoms": "6 H, bonded to 1 N", "height_over_those_Å": 0.62, "Bader_charge_e": 0.38, "Löwdin_charge_e": 0.32, "H–N": {"length_Å": 1.019, "ICOHP_eV": -8.92, "ICOBI": 0.87}}], "lowest_and_highest_added_atom_over_the_starting_top_Å": [-1.14, 1.82], "mean_distance_to_the_nearest_like_added_atom_Å": {"F": 2.67, "H": 2.65}, "the_surface's_atoms": [{"atoms": "3 Al, bonded to 1 F of the added atoms", "rise_Å": -0.07, "Bader_charge_e": [2.51, 2.53], "change_of_Löwdin_charge_e": 0.12, "back_bonds_an_atom": {"before": 3.0, "kept": 3.0}, "kept_back_bonds": {"to": "N", "length_Å": [1.898, 1.88], "ICOHP_eV": [-5.41, -5.57], "ICOBI": [0.581, 0.592]}}, {"atoms": "2 Al, bonded to 2 F of the added atoms", "rise_Å": 0.15, "Bader_charge_e": [2.51, 2.56], "change_of_Löwdin_charge_e": 0.13, "back_bonds_an_atom": {"before": 3.0, "kept": 3.0}, "kept_back_bonds": {"to": "N", "length_Å": [1.898, 1.953], "ICOHP_eV": [-5.41, -4.99], "ICOBI": [0.58, 0.524]}}, {"atoms": "5 N, bonded to 1 H of the added atoms", "rise_Å": 0.92, "Bader_charge_e": [-1.55, -1.19], "change_of_Löwdin_charge_e": 0.16}, {"atoms": "1 lifted N, bonded to 1 H of the added atoms", "rise_Å": 1.7, "Bader_charge_e": [-1.55, -1.12], "change_of_Löwdin_charge_e": 0.15}], "broken_back_bonds_in_the_cell": 0, "held_by_hydrogen_bonds_alone": {"NH₃": 5}}, "levels_eV": {"about": "The edges are the highest filled and lowest empty levels on the mesh, from the vacuum over the top face. The whole slab's are often states of its untreated back, so the upper half's take only levels with a third or more of their weight above about the starting slab's middle, and can jump by 1 eV or more as a level crosses that share. They are a thin slab's, which may be surface states, and aren't the bulk's ionisation energy or electron affinity.", "edges": {"r²SCAN+rVV10": {"before": {"whole_slab": [-5.29, -1.14], "upper_half": [-5.29, -1.14]}, "after": {"whole_slab": [-4.92, -0.74], "upper_half": [-5.67, -0.74]}}, "HSE06": {"before": {"whole_slab": [-5.93, -1.02], "upper_half": [-5.93, -1.02]}, "after": {"whole_slab": [-5.61, -0.74], "upper_half": [-6.28, -0.74]}}}, "rise_of_the_vacuum_level_over_the_held_atoms'_potential": {"r²SCAN+rVV10": -0.38, "RPBE": -0.34, "rev-vdW-DF2": -0.35, "HSE06": -0.33}}, "other_structures": {"others_that_r²SCAN+rVV10_relaxed_to_within_0.01_to_0.2_eV_a_cell": 4, "some_with_other_sites_or_bonds (which needn't be the next lowest)": [{"r²SCAN+rVV10_energy_above_this_one_eV_a_cell": 0.2, "added_atoms": "6 F bonded to 1 Al; 6 H bonded to 1 N. Broken bonds of the surface's own: 0."}, {"r²SCAN+rVV10_energy_above_this_one_eV_a_cell": 1.15, "added_atoms": "6 H bonded to 1 N; 4 F bonded to 1 Al; 1 F bonded to 2 Al, with at least one of those over 0.6 Å above it; 1 F bonded to 3 Al, with at least one of those over 0.6 Å above it. Broken bonds of the surface's own: 6. New ones: 1."}]}, "structure": {"about": "Relaxed in r²SCAN+rVV10, in Cartesian Å, and without its 96 deepest atoms.", "cell": [[10.556, 0.0, 0.0], [-4.685, 8.773, 0.0], [0.0, 0.0, 34.0]], "added": ["H -4.66 8.73 17.86", "H 0.56 5.39 17.66", "H 8.39 3.90 17.02", "H 2.60 6.59 16.74", "H 2.39 0.91 16.71", "H 3.00 2.99 15.63", "F -1.28 6.99 15.11", "F 0.48 2.55 15.10", "F 0.97 8.44 15.10", "F 8.35 1.04 15.09", "F 5.53 4.87 15.09", "F 6.86 6.88 14.89"], "others": ["H 3.80 1.47 17.30", "N 0.46 0.17 16.97", "H 4.15 7.10 16.86", "N 0.66 5.26 16.66", "H -0.19 0.78 16.46", "N 3.34 1.19 16.44", "H -4.15 8.08 16.44", "H 0.15 4.41 16.43", "H -2.09 5.43 16.41", "N 3.34 7.09 16.26", "N 8.13 4.49 16.24", "H 7.11 4.56 16.23", "H 0.16 6.03 16.22", "H 3.03 8.06 16.16", "H 3.83 0.35 16.14", "H 2.23 4.45 15.85", "H 3.88 4.39 15.68", "N 3.01 3.98 15.35", "H 4.24 1.85 14.44", "H 1.46 0.56 14.40", "H 1.95 6.39 14.40", "H -0.94 4.79 14.39", "H 7.07 3.41 14.39", "H 4.56 7.81 14.38", "Al -2.23 7.27 13.70", "Al 5.76 5.90 13.69", "Al 8.03 1.44 13.48", "Al 0.59 8.75 13.48", "Al 0.20 2.91 13.47", "Al 2.94 4.40 13.46", "N 1.66 0.23 13.46", "N 4.40 1.67 13.44", "N 2.03 6.05 13.43", "N 4.77 7.51 13.43", "N -0.69 4.56 13.42", "N 7.15 3.09 13.42", "N 4.59 4.64 12.63", "N -0.55 7.54 12.62", "Al 5.47 2.98 12.61", "N -3.22 6.03 12.61", "Al 0.34 5.90 12.60", "N 1.85 3.14 12.60", "N -0.88 1.66 12.59", "N 6.93 0.21 12.59", "Al 0.00 0.00 12.59", "Al 2.74 1.48 12.58", "Al 3.12 7.32 12.57", "Al 8.20 4.40 12.56"]}, "run_times": ["r²SCAN+rVV10 relaxation of the starting surface in our DFT code, with other functionals' single points (144 atoms): 499 s on 16 vCPUs (AMD EPYC).", "r²SCAN+rVV10 relaxations of a gas in our DFT code, with other functionals' single points, 3 runs (2 to 4 atoms): 56 to 1,851 s each on 8 vCPUs (AMD EPYC).", "relaxations with the treatment undone, on the learned potential PET-MAD-S (1.6): 55 s on 16 vCPUs (AMD EPYC 9755).", "HSE06 single points in our DFT code, from r²SCAN+rVV10's states (144 atoms): 369 s on 32 vCPUs (Intel Xeon).", "basin hopping on the learned potentials PET-MAD-XS and PET-MAD-S (1.6), 5 runs (156 atoms): 6,938 to 9,042 s each on 16 vCPUs (AMD EPYC, Intel Xeon).", "r²SCAN+rVV10 relaxations of a coverage's candidates in our DFT code, with other functionals' single points, 2 runs (156 atoms): 1,041 to 2,406 s each on 16 vCPUs (AMD EPYC 9755, Intel Xeon).", "relaxations with a learned potential, and not DFT, 3 runs (156 atoms): 2 to 7 s each on one shared H100.", "r²SCAN+rVV10 relaxations of the surfaces that products leave behind, in our DFT code, with other functionals' single points (152 atoms): 1,710 s on 16 vCPUs (Intel Xeon 6975P-C).", "HSE06 single points in our DFT code, from r²SCAN+rVV10's states (156 atoms): 73 s on one H100."]}